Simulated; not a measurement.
{"formula": "CdInPSe", "space_group": "R3m", "property": "barrier to an ion's migration", "of": {"ion": "Cd", "charge": 2, "mechanism": "interstitial", "path": "the easiest that leads in all three directions"}, "method": {"name": "r²SCAN+rVV10 in a supercell, on paths from nudged elastic bands in the learned potential PET-MAD", "program": "The DFT code, with UPET 0.3.1 and ASE 3.30 for the paths", "known_error": "For insulators' own interstitials we have compared only four barriers with measurements, and plain r²SCAN was 0.2 to 0.4 eV too low for F in three fluorites, and 0.06 for Ag in AgBr; the highest of those barriers is about 1.0 eV."}, "notes": ["The barrier is the least energy, above the lowest form of one isolated interstitial, at which the hops that were found join into one network in three directions. The energy to make the interstitial, its binding to other defects, and zero-point motion are left out.", "The supercell has 64 atoms and repeats every 12.0 Å, with the crystal's lattice held. The interstitial is made by adding Cd²⁺, against a uniform background charge, so no polaron goes with it.", "The potential's own figures and the hops' lengths come from structures that the learned potential PET-MAD relaxed and DFT didn't. The potential was trained on r²SCAN, and has no notion of charge.", "The search follows a limited number of forms and hops, and can miss a lower path.", "Fixed settings of the search for hops, unless a run says otherwise: BFGS relaxes the defect's forms to 0.015 eV/Å or for 150 steps, whichever comes first. Each hop is first relaxed halfway along, in up to 5 of the roomiest ways past the atoms in between. Only hops that may bear on a barrier, and a few more, get a band, by one of those ways. Another way gets one only if its middle lies below that band's top, so a lower way can be missed. A band starts with 5 to 9 images between its ends, and has springs of 1 eV/Å² and the improved tangent. FIRE moves it to 0.3 eV/Å or for 25 steps, and then, with its top image climbing and looser limits for the others, to 0.04 eV/Å or for 80 steps. A band that passes a resting place is split there. A top image that hasn't settled is then moved on its own, by BFGS. A hop is given up if its ends relax to other places, if over 0.12 eV/Å is left on its top image, or if an atom jumps over 2.2 Å between images. In a larger cell BFGS relaxes each form and saddle to 0.01 eV/Å or for 110 steps, with a saddle kept from moving along its unstable mode, or along its band if none is found. It counts as lost there if its fastest atom's distance to one of its 4 nearest neighbours changes by over 0.3 Å. Any band still running 120 minutes into the search is stopped, and so is any relaxation at 180 minutes.", "Fixed settings of the denser bands in PET-MAD: up to 12 hops that still have no saddle, and may decide the easiest path or the barrier that was asked for, get such bands from two starts, and keep the lower. Those have 7 to 35 images between their ends, whatever number the run has set, and springs of 5 eV/Å². FIRE moves them whole for up to 250 steps, and only then do their top images climb, by BFGS. They are given up 220 minutes into the search, and in this potential the search's other two limits on time are 180 minutes longer than usual.", "Fixed settings of DFT's correction of a hop: it takes up to 10 quasi-Newton steps, which start from the potential's force constants and move no atom over 0.2 Å. They end once the next is predicted to change the energy by under 0.02 eV, or 0.06 after the last that is allowed, and that change is added. A saddle whose first forces reach 0.15 eV/Å (rms) is also tested by a step off it, if any step is left."], "caution": "Some of these results are doubtful; see the notes after them.", "structure": {"cell": {"a": 4.211, "c": 20.953}, "sites": [["Cd", "3a", 0, 0, 0], ["In", "3a", 0, 0, 0.4903], ["P", "3a", 0, 0, 0.1207], ["Se", "3a", 0, 0, 0.6165]], "relaxed_in": "r²SCAN+rVV10", "starting_structure": "a calculated one, made by putting other elements into a structure from the Materials Project or the Crystallography Open Database and relaxing it with the learned potential PET-OMat"}, "values": {"barrier_in_all_three_directions_eV": 1.02, "hops_calculated_in_DFT": [{"between": "form B and form C", "length_Å": 2.92, "direction": "along c", "saddle_above_the_lowest_form_eV": 1.02}], "neighbours_of_the_moving_ion": {"at_the_limiting_saddle": "3 P at 2.56 Å and 3 In at 2.81 Å", "nearest_other_atom_there": "Se at 3.71 Å", "nearest_P_there_had_they_not_moved": "2.50 Å"}, "by_the_learned_potential_alone": {"barrier_in_all_three_directions_without_size_correction_eV": 0.99, "energies_along_the_limiting_hop_without_size_correction_eV": [0.3, 0.52, 0.8, 0.95, 0.99, 0.78, 0.62], "limiting_hop_bows_by_Å": 0.0}}, "ground_state": {"method": "r²SCAN+rVV10", "program": "dft", "energy_above_hull_meV_per_atom": 18, "magnetic_order": "none"}, "notes_on_the_results": {"notes": ["As the potential relaxes it in this supercell, without DFT, the interstitial can rest in several forms. Form A is at (0.33, 0.67, 0.91), with 1 P at 2.62 Å and 3 Se at 2.62 Å. Form B, which is 0.30 eV higher, is at (0.67, 0.33, 0.07), with 3 P at 2.64 Å and 1 Se at 2.64 Å. Form C, which is 0.62 eV higher, is at (0.67, 0.33, 0.21), with 3 Se at 2.82 Å, 3 In at 2.96 Å, 3 P at 3.04 Å and 1 Cd at 2.88 Å. Form D, which is 0.70 eV higher, is a pair of Cd atoms 2.85 Å apart, in place of one on a site of Cd.", "For the interstitial, DFT's energy is that of a structure which the potential relaxed and DFT didn't, since DFT's forces on it were already small. The path also needs 2 other kinds of hop, with lower saddles, which this calculation left to the potential.", "The barrier isn't corrected for the strain between the defect and its periodic copies, which is often worth 0.1 eV. The potential's correction, from a cell of 256 atoms (20.7 Å), wasn't applied, since not every form and saddle could be followed into that cell.", "On the potential's interstitial and saddle, r²SCAN+rVV10 found forces of 0.05 eV/Å (rms). Relaxing the saddle in r²SCAN+rVV10 moved atoms by up to 0.20 Å. That took 1 step for the saddle.", "Of 23 candidate hops, the potential has a finished band for 11. The search dropped 6 of the 23 beforehand, for lying over about 5 eV halfway or for sliding to another resting place. With no correction for the cell's size, it has the limiting hop's top at 0.99 eV. The lowest hops that this calculation left to the potential are one from form A to form C, of 2.53 Å, with its top at 0.69 eV; one from form A to form D, in which 2 atoms move together, by 2.35 and 1.45 Å, at 0.70 eV; one from form B to form B, of 4.21 Å along a, at 0.72 eV. Those with no finished band include one from form D to form D, of 2.19 Å along a, whose roughly relaxed middle lies at 0.58 eV (though its saddle is probably over 0.70).", "No barrier is given for the easiest path, since one candidate hop's saddle wasn't reached or wasn't sought, and the learned potential's rough energy halfway along it, 0.58 eV in this supercell, leaves open that this hop gives a lower path, once 0.05 eV is allowed for that energy's error.", "In the supercell the potential has 0.70 eV for the saddle that limits its own easiest path, and on the same structures, with no atom moved, a second potential, PET-OMat, has 0.66 eV.", "The remaining notes are on the crystal's structure and ground state.", "At its size, the gap in r²SCAN+rVV10 is typically 20 to 40% too narrow, by our tests, and can be under half the real one."]}, "run_times": {"this_property": ["The learned potential PET-MAD, relaxations and nudged elastic bands for an interstitial's hops, then single points of the smaller cell in PET-OMat (65 atoms, at least 11 paths, minima and saddles relaxed again with 257 atoms): 51 min on 16 vCPUs (AMD EPYC).", "The learned potential PET-MAD, finite-difference Hessian to precondition DFT's steps, 2 runs (65 atoms): 59 to 64 s each on 4 vCPUs (AMD EPYC).", "r²SCAN+rVV10 single point, 3 runs (65 atoms, 4 k-points, charged cell): 13 to 18 s each on 16 vCPUs (AMD EPYC), summing to 46 s.", "Together these used 14 vCPU-hours."]}}